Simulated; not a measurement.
{"property": "XPS core-level shifts at a defect", "host": "rock-salt MgO", "formula": "MgO", "space_group": "Fm-3m", "defect": "Ga on a site of Mg", "symbol": "Ga_Mg(-1)", "charge": -1, "series": ["Core-level shifts of Ga in rock-salt MgO", "Core-level shifts of the host's atoms around a guest on a site of Mg in rock-salt MgO"], "method": "Every value is calculated by DFT, and not measured, in the plane-wave PAW program VASP 6.6.1. The cell has 160 sites, on a lattice from r²SCAN in our DFT code, with one mean-value k-point, a cutoff of 410 eV, a finer grid for the density than usual and the PAW files Ga_d_GW, Mg_GW and O. The start is the lowest state of this charge in an earlier search of many sites, shapes and spins, in r²SCAN and HSE06. Its relaxation is in the meta-GGA r²SCAN, as a closed shell. That state's bonds, charges and core levels are used to choose at most three atoms, within 5.5 Å of the defect. On that structure, r²SCAN, the screened hybrid HSE06 and the GGA PBEsol give each one's binding energy as the difference of two total energies (ΔSCF), without and with a whole core hole. Its electron leaves the cell, the valence electrons relax, and the atoms and the other core electrons are held. The hole has no spin, and there is no spin–orbit coupling. Such an energy holds a constant of the PAW file, so only its shift is given, from a reference in the same supercell. Our own code aligns each cell with the perfect one by its far atoms' core levels, and takes out the potential of a charged defect's images, as Kumagai and Oba's point charges (Phys. Rev. B 89, 195205) in the crystal's calculated static permittivity. Bader charges are from critic2, with the smooth valence density summed in the whole density's basins, so they can differ from all-electron ones. The warm-ups start from neutral atoms' density, which in a charged cell draws a harmless warning from VASP's mixer (BRMIX).", "definitions": "A positive shift is to a higher binding energy. It's that between two peaks of one sample, with one Fermi level, in the limit of few defects. A defect that moves the Fermi level also moves all the peaks together, which isn't counted. A charged defect's own potential is counted, with no screening by free carriers or by a nearby defect of the other sign. The initial-state part is from the Kohn–Sham core level in the ground state, and the screening part is the rest, which is negative where the electrons screen the hole better than at the reference. The final state is the one that an SCF with a closed shell reached, and there are no satellites, widths or intensities. Few atoms lie beside a dilute defect, so a shift doesn't show that its peak could be seen. A small v is a vacancy.", "lab_check": "This method missed its lab check, whose mark was a mean miss of 25%. On 36 shifts of a host's atom with one or two known bonds changed, r²SCAN's mean miss was 0.63 eV, or 56% of the measured shifts' mean size (59% in HSE06 and 52% in PBEsol). Of the 34 that were measured at 0.3 eV or more, it gave 33 the right sign and 1 almost no shift, but it gave the smaller shift of Si–H in silicon the wrong sign. All are lines of O, C, Si, Ge or As, so no metal's line was checked, and none was measured at a lone defect in a bulk crystal. They are of the same bond at a surface, at an interface or in a film, where its strain, screening and charge differ. Our shift was too large in 13 of the 14 where our defect was charged (mostly O–H), and too small in 15 of the 22 where it was neutral. On 6 shifts between two forms of a guest, mostly in heavily doped or implanted samples, r²SCAN's mean miss was 2.55 eV (89%), with every sign right. Most of that miss is from two shifts in SiO₂ between forms of opposite charge, which it made about 2.5 times too large.", "known_error": "In our tests in r²SCAN, a cell about twice as large moved 35 shifts at 16 charged defects by a mean 0.02 eV (1.5% of their mean size) and at most 0.08, and 12 shifts at 6 neutral ones by a mean 0.04 eV (6%) and at most 0.15, at a deep defect in silicon. A cutoff of 600 eV with harder PAW files for the light elements moved 20 shifts by a mean 0.01 eV (0.7%). Like atoms' core levels in the perfect cells differ by up to 0.04 eV, and mostly by under 0.01, so a shift of under 0.1 eV means little. Searching 61 defects again, with three times the random moves, found a lower state at 7 of their 183 stable charges (4%).", "notes": ["A list of an atom's neighbours stops at twelve or fourteen, and may skip mere contacts, so more atoms can lie within its range of lengths.", "In our test on one pair of gas molecules, the frozen core of this PAW file for Mg made the Mg 2p shift 13% larger than all-electron ΔSCF's in PySCF."], "lines": [{"line": "Ga 2p", "atom": "Ga1", "which": "the defect's own Ga", "neighbours_in_r²SCAN": "6 O at 2.30 to 2.32 Å and 8 Mg at 2.96 to 2.97 Å", "Bader_charge_in_r²SCAN_e": 0.72, "against": "the line of Ga_Mg(+1) in the same crystal", "shift_eV": {"r²SCAN": -2.77, "HSE06": -2.81, "PBEsol": -2.57}, "agreement_between_methods": "The three methods agree on the sign. They span 0.24 eV, or 9% of their mean size.", "parts_in_r²SCAN_eV": {"initial_state": -2.26, "screening": -0.51}, "alignment_and_images_included_in_r²SCAN_eV": -0.71, "reference_sites_in_r²SCAN": [{"neighbours": "6 O at 2.03 Å", "Bader_charge_e": 1.91}]}, {"line": "O 1s", "atom": "O7", "which": "the O whose bonds the defect changes most, or one of several such, which is on or near a site of its own, 2.3 Å from the nearest part of the defect", "neighbours_in_r²SCAN": "5 Mg at 1.95 to 2.11 Å and 1 Ga at 2.32 Å", "Bader_charge_in_r²SCAN_e": -1.64, "against": "the line of O in the perfect crystal", "shift_eV": {"r²SCAN": -1.28, "HSE06": -1.25, "PBEsol": -1.16}, "agreement_between_methods": "The three methods agree on the sign. They span 0.12 eV, or 10% of their mean size.", "parts_in_r²SCAN_eV": {"initial_state": -0.8, "screening": -0.48}, "alignment_and_images_included_in_r²SCAN_eV": -0.31, "reference_sites_in_r²SCAN": [{"neighbours": "6 Mg at 2.10 Å", "Bader_charge_e": -1.67}]}, {"line": "Mg 2p", "atom": "Mg18", "which": "of the Mg at and around the defect, the one with the largest initial-state shift, which is on or near a site of its own, 4.3 Å from the nearest part of the defect", "neighbours_in_r²SCAN": "6 O at 1.95 to 2.12 Å", "Bader_charge_in_r²SCAN_e": 1.66, "against": "the line of Mg in the perfect crystal", "shift_eV": {"r²SCAN": -0.75, "HSE06": -0.76, "PBEsol": -0.72}, "agreement_between_methods": "The three methods agree on the sign. They span 0.04 eV, or 5% of their mean size.", "parts_in_r²SCAN_eV": {"initial_state": -0.63, "screening": -0.12}, "alignment_and_images_included_in_r²SCAN_eV": -0.28, "reference_sites_in_r²SCAN": [{"neighbours": "6 O at 2.10 Å", "Bader_charge_e": 1.67}]}], "structure_in_r²SCAN": {"shape": "One Ga lies on a 6-fold site of Mg, with 6 O at 2.30 to 2.32 Å and 6 Mg at 2.96 to 2.97 Å.", "largest_force_eV_per_Å": 0.02, "triplet_above_the_closed_shell_at_this_structure_and_k_point_eV": 2.63, "nearest_and_most_shifted_atoms": {"columns": "atom, x, y and z (Å from the defect's middle), Bader charge (e), and initial-state shift (eV; Ga 2p, Mg 2p and O 1s) from its own site in the perfect crystal, or for one of the defect's own atoms from its reference", "rows": ["Ga1 0.000 0.000 0.000 +0.72 -2.26", "O2 0.001 0.000 -2.304 -1.64 -0.77", "O3 -0.001 2.309 0.004 -1.64 -0.77", "O4 2.311 0.001 0.005 -1.64 -0.78", "O5 -2.312 0.000 0.002 -1.64 -0.78", "O6 -0.001 -2.317 0.004 -1.64 -0.79", "O7 -0.002 0.001 2.320 -1.64 -0.80", "Mg8 2.098 0.000 -2.091 +1.68 -0.28", "Mg9 -2.098 -0.001 -2.093 +1.68 -0.28", "Mg10 0.000 -2.100 -2.092 +1.68 -0.28", "Mg11 0.000 2.099 -2.094 +1.68 -0.28", "Mg12 2.097 2.097 0.005 +1.68 -0.28", "Mg13 2.093 -0.001 2.102 +1.68 -0.28", "Mg14 2.095 -2.100 0.005 +1.68 -0.28", "Mg15 -2.096 -2.099 0.004 +1.68 -0.28", "Mg16 -2.096 0.000 2.100 +1.68 -0.28", "Mg17 4.264 -0.001 0.009 +1.66 -0.63", "Mg18 -0.005 -0.001 4.271 +1.66 -0.63"]}, "references": {"Ga_Mg(+1)": "One Ga lies on a 6-fold site of Mg, with 6 O at 2.03 Å."}, "primitive_cell_Å": ["2.1019 -2.1019 0.0000", "-2.1019 0.0000 -2.1019", "2.1019 2.1019 0.0000"], "supercell_matrix": [[1, 4, 5], [-1, -2, 3], [3, -2, -1]], "nearest_image_Å": 12.6}, "run_times": ["r²SCAN relaxation in VASP, with core levels and a triplet's single point, 2 runs (160 atoms): 457 to 533 s each on 16 vCPUs (AMD EPYC).", "r²SCAN relaxation of the perfect cell in VASP, with core levels (160 atoms): 172 s on 16 vCPUs (AMD EPYC).", "r²SCAN single point in VASP, and its Bader charges in critic2, 3 runs (160 atoms): 252 to 408 s each on 16 vCPUs (AMD EPYC, Intel Xeon).", "r²SCAN single points without a core hole and with each, in VASP, from a semilocal warm-up, 4 runs (160 atoms): 284 to 648 s each on 16 vCPUs (AMD EPYC).", "HSE06 single point without a core hole, in VASP, from a semilocal warm-up, 3 runs (160 atoms): 626 to 808 s each on 16 vCPUs (AMD EPYC).", "HSE06 single point with a core hole, in VASP, from a semilocal warm-up, 6 runs (160 atoms): 479 to 887 s each on 16 vCPUs (AMD EPYC).", "PBEsol single points without a core hole and with each, in VASP, from a semilocal warm-up, 4 runs (160 atoms): 120 to 402 s each on 16 vCPUs (AMD EPYC, Intel Xeon).", "PBEsol single point without a core hole, in VASP, from a semilocal warm-up (160 atoms): 72 s on 16 vCPUs (AMD EPYC)."]}